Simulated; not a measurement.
{"formula": "Cu3Nb(PO4)4", "space_group": "Pm", "property": "plasma frequency and Fermi velocity", "method": {"name": "r²SCAN", "program": "The DFT code and BoltzTraP2 26.3.1", "known_error": "In our tests on 28 metals, its plasma frequencies missed the measured ones by 13% in the median and were mostly too high, most of all in the magnets Fe and FeSn, at 1.7 and 2.6 times the measured."}, "notes": ["BoltzTraP2 interpolated the bands from 506 irreducible k-points. The sums over the Fermi surface are at 300 K, without spin–orbit coupling. The plasma frequency is Drude's, unscreened. All electrons are taken to have one mean free path λ, which isn't calculated. Correlations that make electrons heavier are left out.", "These are the figures of the magnetic order that is given, and can change much with that order.", "The remaining notes are on the crystal's structure and ground state.", "Without a U, r²SCAN can turn an insulating oxide or halide with moments into a metal.", "r²SCAN can give a metal moments that are too large, or that the real one lacks, and can choose the wrong order."], "caution": "Some of these results are doubtful; see the notes after them.", "values": {"plasma_frequency_eV": 1.21, "rms_fermi_velocity_1e5_m_per_s": 2.88, "resistivity_times_mean_free_path_1e-16_ohm_m2": 97.1, "lowest_plasma_frequency_eV": 0.07, "highest_plasma_frequency_eV": 2.08, "resistivity_times_mean_free_path_along_best_axis_1e-16_ohm_m2": 32.5, "resistivity_times_mean_free_path_along_worst_axis_1e-16_ohm_m2": null, "spin_polarisation_of_current_percent": 100}, "structure": {"cell": {"a": 5.089, "b": 6.046, "c": 9.878, "beta": 90.67}, "sites": [["Cu", "1a", 0, 0, 0], ["Cu", "1a", 0.2508, 0, 0.5017], ["Cu", "1b", 0.5049, 0.5, 0.8887], ["Nb", "1b", 0.8433, 0.5, 0.4101], ["P", "1a", 0.4479, 0, 0.8051], ["P", "1a", 0.8252, 0, 0.2937], ["P", "1b", 0.277, 0.5, 0.5952], ["P", "1b", 0.9589, 0.5, 0.0773], ["O", "1a", 0.1175, 0, 0.3247], ["O", "1a", 0.1502, 0, 0.8312], ["O", "1a", 0.4739, 0, 0.6493], ["O", "1a", 0.7639, 0, 0.1445], ["O", "1b", 0.2556, 0.5, 0.7445], ["O", "1b", 0.5606, 0.5, 0.5458], ["O", "1b", 0.6631, 0.5, 0.0623], ["O", "1b", 1.0028, 0.5, 0.2415], ["O", "2c", 0.1028, 0.2989, 0.0243], ["O", "2c", 0.115, 0.3109, 0.5226], ["O", "2c", 0.5926, 0.1991, 0.8673], ["O", "2c", 0.6933, 0.2065, 0.3639]], "relaxed_in": "r²SCAN", "starting_structure": "a calculated one from the Alexandria database"}, "ground_state": {"method": "r²SCAN", "program": "dft", "energy_above_hull_meV_per_atom": 87, "magnetic_order": "ferrimagnetic", "kind_of_order_is_decided_in_this_method": false}, "notes_on_the_results": {"notes": ["The plasma frequency is 2.08 eV along b, 0.13 at 11° from [101] and 0.07 at 24° from [10−1], with a root mean square of 1.21.", "The resistivity times λ is 32.5 × 10⁻¹⁶ Ω m² along b, 7900 at 11° from [101] and 25000 at 24° from [10−1], with a harmonic mean of 97.1. A product of over 999 isn't given as a value, since it is only rough, and the k-mesh's noise can make it far too low.", "The mean plasma frequency is 1.21 eV for the spin of the positive moments and 0.00 eV for the spin of the negative moments, which add in squares. In these sums the two spins have 0.09 and 0.00 states per eV and atom. With one relaxation time, the current's spin polarisation is 100%, in favour of the spin of the positive moments.", "A plasma frequency under 0.2 eV may be mostly the k-mesh's noise.", "Its free electrons move almost only along one direction. Such a metal often opens a gap by a Peierls distortion, which needs a larger cell or less symmetry than the relaxation allows.", "The remaining notes are on the crystal's structure and ground state.", "The magnetic order is undecided, since the lowest states are too close to rank with confidence."]}, "run_times": {"this_property": ["r²SCAN single point with band energies, 5 runs (24 atoms, 288 k-points, spin-polarised): from 90 s (bands at 77 k-points) to 3.0 min (bands at 320 k-points) on 16 vCPUs (AMD EPYC), summing to 12 min.", "BoltzTraP2, band interpolation and Boltzmann transport, 3 runs (24 atoms, 4 bands): from 2 s (77 irreducible k-points) to 3 s (506 irreducible k-points) on 4 vCPUs (AMD EPYC), summing to 7 s.", "Together these used 3.1 vCPU-hours."]}}